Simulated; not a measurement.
{"formula": "NiSn4", "space_group": "P4/mmm", "property": "Mössbauer parameters", "of": {"nucleus": "119Sn"}, "method": {"name": "r²SCAN", "program": "dft", "known_error": "In our tests its isomer shifts missed 27 measured ones by 0.12 mm/s on average, and its splittings were typically a quarter off, and too large for tin(II)."}, "notes": ["The parameters are for atoms at rest. Velocities are for the γ ray of 23.87 keV. The splitting has the sign of eQVzz, for the excited level's tabulated quadrupole moment Q of −132 mb (Stone, IAEA, INDC(NDS)-0833, 2021).", "The isomer shift is against CaSnO₃ or SnO₂, from the density at the nucleus by a straight line that is fitted to the measured shifts of 27 sites. How well it ranks similar crystals hasn't been tested.", "Spin–orbit coupling is left out, which can move the gradients at and beside Sn. In our tests it moved some heavy elements' by next to nothing, and Bi's in Bi₂Se₃ by over half.", "The remaining notes are on the crystal's structure and ground state.", "r²SCAN puts grey tin, the reference for Sn, about 0.1 eV per atom too far below white tin, the metal (against the real difference in Mehl et al., arXiv:2010.07168). So a metal's formation energy can be about 0.1 eV too high for each Sn atom, as our fit to measured intermetallics also finds, with a wide scatter. That changes its energy above the hull only where elemental Sn is a competing phase."], "caution": "The crystal's structure or ground state is in some doubt; see the notes after the results.", "structure": {"cell": {"a": 4.384, "c": 6.157}, "sites": [["Ni", "1a", 0, 0, 0], ["Sn", "4i", 0, 0.5, 0.2564]], "relaxed_in": "r²SCAN", "starting_structure": "a calculated one, made by putting other elements into a structure from the Materials Project or the Crystallography Open Database and relaxing it with the learned potential PET-OMat"}, "values": {"sites": {"Sn": {"isomer_shift_mm_per_s": 2.27, "quadrupole_splitting_mm_per_s": -0.62, "Vzz_1e21_V_per_m2": 7.15, "asymmetry": 0.57, "Vzz_axis": "at right angles to c"}}}, "ground_state": {"method": "r²SCAN", "program": "dft", "energy_above_hull_meV_per_atom": 88, "magnetic_order": "none"}, "notes_on_the_results": {"notes": ["By Löwdin's projections, Sn's valence shell holds 1.50 s and 2.57 p electrons, of which the p orbital along the axis of Vzz holds 0.81 electrons, and the two across it 0.88 each on average. These counts move charge from anions to cations, so they compare only between sites with like neighbours, and to about 0.03 electron. In our tests an imbalance of under 0.2 electron followed the gradient poorly. In a few test crystals an s electron was worth about +3.6 mm/s of shift, and a p electron −0.4.", "The remaining notes are on the crystal's structure and ground state.", "The crystal's relaxation moved far from the starting structure.", "The crystal's relaxation began in space group P4/nbm with 10 atoms in the primitive cell, and ended within 0.03 Å of the higher symmetry of space group P4/mmm."]}, "run_times": {"this_property": ["r²SCAN single point with electric field gradients, 2 runs (5 atoms): 17 s (1,694 k-points) and 25 s (3,380 k-points) on 4 vCPUs (AMD EPYC).", "r²SCAN single point (5 atoms, 720 k-points): 12 s on 4 vCPUs (AMD EPYC).", "Together these used 3.6 vCPU-minutes."]}}